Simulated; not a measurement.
{"property": "adsorption energy beyond DFT", "adsorbate": "SiH2Cl2", "adsorbate_name": "dichlorosilane", "adsorbate_formula": "H2Cl2Si", "surface": "a free monolayer of MoS₂", "series": ["Adsorption of the chlorosilanes on a free monolayer of MoS₂, changing the number of Cl", "Adsorption of the disubstituted silanes, SiH2X2, on a free monolayer of MoS₂, changing the group X", "Adsorption of SiH2Cl2 on layered materials, changing the material"], "definition": "The energy of the slab with one adsorbate, less those of the relaxed clean slab and the free adsorbate, so that a negative one means binding. It has no zero-point, thermal or spin–orbit term.", "slab": "The sheet has the bulk crystal's lattice, and one atom is held so that it can't drift. Its cell has 32 S and 16 Mo, and one adsorbate on one side, which is 0.72 per nm².", "structures": "A value beyond DFT is from single points on r²SCAN+rVV10's lattice and structures, and not at its own minimum. The structure with the adsorbate is the lowest found in which it stays whole, from poses that learned potentials proposed. No atom of it is within bonding distance of the surface, and it has no ordinary hydrogen bond.", "methods": {"RPA": "Exact exchange and the RPA's correlation on PBEsol's orbitals, with PAW, cutoffs of 570 eV for the orbitals and 200 eV for the response, and the DFT code's own corrections for that cutoff and for the mesh. It takes the whole slab, without spin, in a cell 20 Å high, with the k-point (0.5, 0.5), and the free adsorbate in a box. rSE adds renormalised single excitations.", "the functionals": "Plane-wave PAW DFT, with a dipole correction and Gaussian smearing of 0.01 eV, extrapolated to none. r²SCAN+rVV10 relaxed the slabs at a cutoff of 570 eV with a shifted 2×2 mesh. rev-vdW-DF2, RPBE-D3, HSE06-D3 and ωB97M-V are self-consistent single points on those structures, at 510 eV (570 for ωB97M-V). D3 is the dftd3 library's, with zero damping for RPBE and Becke–Johnson damping for HSE06. The free adsorbate is in a box, at Γ. The DFT code's cutoffs are the middle of a smooth edge, and its single points have its search for lower electronic states. The slab's runs have no spin, and that with the adsorbate was tested for a magnetic state."}, "known_errors": {"beyond DFT": "This sort of face and adsorbate is unchecked against measurements. In 76 adsorptions on covalent faces, mostly weak ones (with a median of 0.4 eV), correcting a cluster to CCSD(T) moved RPA+rSE by 0.03 eV (6%) on average, and the RPA alone lay 0.09 eV (17%) from the result. In tests of convergence alone, a finer mesh or a higher response cutoff moved the RPA by 0.01 eV (1%) on average.", "the functionals": "Against 9 measured energies of hydrocarbons, N₂ and CO on graphite or graphene, r²SCAN+rVV10 passed our check. It missed them by 0.01 eV on average (3% of their mean), and changes between like cases by 0.02 eV (7%). The other methods' errors in the energies were 6% in rev-vdW-DF2 and 6% in RPBE-D3. None of those adsorbates had Cl or Si, so this case counts as unchecked. In 76 adsorptions of molecules on silicon and, less often, its oxide and nitride, mostly weak ones, the mean differences from our values corrected to CCSD(T) were 8% (0.05 eV) for r²SCAN+rVV10, 10% for rev-vdW-DF2, 12% for ωB97M-V, 15% for RPBE-D3 and 17% for HSE06-D3. In 70 random cases, two searches that were at least as thorough as this one differed by over 0.05 eV in five (by up to 1.2 eV, or about 50%), and in a sixth only one of them found a minimum with the molecule whole. So a lower structure is missed in a few per cent or more. In 25 cases, 1.3 to 2 times the area moved the energy by 0.02 eV on average (1%), and 0.19 at most. In 27 cases on nine crystalline faces, a slab half as thick again moved it by 0.01 eV on average (1%) and 0.08 at most, but on rutile TiO₂(110) the thickness moved it by up to 0.3 eV (12%)."}, "adsorption_energy_eV": {"RPA+rSE": -0.32, "RPA": -0.27, "r²SCAN+rVV10": -0.32, "rev-vdW-DF2": -0.32, "RPBE-D3": -0.36, "HSE06-D3": -0.52, "ωB97M-V": -0.4}, "agreement": "All the methods agree on the sign.", "parts_of_RPA+rSE_eV": {"without_correlation": 0.31, "RPA_correlation": -0.58, "single_excitations": -0.05}, "structure": {"about": "In Å, from the slab's nearest atom, with z along the outward normal.", "cell_ang": [[12.693, 0.0, 0.0], [-6.346, 10.992, 0.0], [0.0, 0.0, 24.0]], "adsorbate": ["Si -0.05 -0.55 3.64", "H -0.13 -1.68 2.70", "H -0.09 -0.98 5.04", "Cl -1.64 0.69 3.30", "Cl 1.70 0.45 3.32"], "nearest_atoms_of_the_slab": ["S 0.00 0.00 0.00", "S -1.59 -2.75 0.00", "S 1.59 -2.75 0.01", "S 3.18 0.00 0.00", "S -3.18 0.00 0.00", "S -1.59 2.75 0.01", "S 1.59 2.75 0.01", "Mo 0.00 -1.83 -1.55", "S 0.00 -5.50 0.01", "Mo -1.59 0.92 -1.55"]}, "run_times": ["the RPA on PBEsol's orbitals, in the DFT code, 2 runs (48 to 53 atoms): 52 to 54 s each on one H100.", "the RPA on PBEsol's orbitals, for the free adsorbate, in the DFT code (5 atoms): 23 s on one H200."]}